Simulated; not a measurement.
{"formula": "ZnS", "space_group": "F-43m", "property": "the optical frequencies, with the atoms that move in each", "method": {"name": "lattice dynamics at Γ, starting from the crystal as relaxed in vdW-DF3-opt2", "program": "VASP 6.6.1", "run_in": "vdW-DF3-opt2", "as_run": ["VASP calculated the vibrations at Γ from displacements in vdW-DF3-opt2, for the relaxed crystal."], "in_general": "The harmonic frequencies at the zone centre of the primitive cell are calculated in the ground state's own method and magnetic order, for a metal or an insulator. They leave out the longitudinal shift, anharmonicity and the rest of the zone, so they can't show that a crystal is stable. Against 15 or more crystals' measurements, r²SCAN's and HSE06's highest frequency was typically 2 or 3% off, more if soft. Our DFT code gives the force constants, or VASP the forces on displaced atoms, from which our own scripts take them. The scripts impose the crystal's symmetry and the acoustic sum rule, and find the modes."}, "notes": ["VASP calculated the vibrations at Γ from displacements in vdW-DF3-opt2, for the relaxed crystal."], "values": {"lowest_optical_vibration_at_Γ_in_cm⁻¹": 271, "highest_vibration_at_Γ_without_the_longitudinal_shift_in_cm⁻¹": 271}, "structure": {"cell": {"a": 5.4}, "sites": [["Zn", "4a", 0, 0, 0], ["S", "4c", 0.25, 0.25, 0.25]], "relaxed_in": "vdW-DF3-opt2", "starting_structure": "a measured one from the Crystallography Open Database"}, "notes_on_the_results": {"notes": ["Optical vibrations at Γ in cm⁻¹: 271 (×3). Its kinetic energy is 67% S and 33% Zn. In a polar crystal these are the transverse frequencies.", "Each element's frequency in cm⁻¹, if one of its atoms moved in every primitive cell, all in step, with the other atoms held, as a root mean square over sites and directions: Zn 155 and S 222. That leaves out the forces between an atom and its own copies, the nearest 3.8 Å away, so an atom that moved alone could be far faster. The root mean square of all the frequencies at Γ, with the three acoustic ones as zero, is 191 cm⁻¹."]}, "run_times": {"this_calculation": ["VASP, vdW-DF3-opt2 forces in one displaced cell for Γ phonons, 2 runs (2 atoms, 7×7×7 k-mesh): 25 to 31 s each on 16 vCPUs."]}}